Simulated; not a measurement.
{"formula": "Hg3RuF6", "space_group": "P-31m", "property": "electric field gradients and quadrupole couplings", "method": {"name": "r²SCAN", "program": "dft", "known_error": "These runs use the DFT code's usual PAW data, as the ground state did."}, "notes": ["The gradients are for atoms at rest. Vzz is the tensor's principal value of largest size. A coupling is the size of eQVzz/h, for the isotope's tabulated quadrupole moment Q (Stone, IAEA, INDC(NDS)-0833, 2021). A site's number counts its element's sites in the structure's order.", "Spin–orbit coupling is left out, which can move the gradients at and beside Hg. In our tests it moved some heavy elements' by next to nothing, and Bi's in Bi₂Se₃ by over half.", "The gradients are those of the magnetic state, whose order, uneven filling of the orbitals or slight distortion can give a site a gradient or an asymmetry that the structure's symmetry forbids. Where it makes a site's atoms differ, the largest is given. An NQR line leaves out the hyperfine field of that order, which would split it.", "The remaining notes are on the crystal's structure and ground state.", "Without a U, r²SCAN can turn an insulating oxide or halide with moments into a metal.", "The magnetic orders were compared without spin–orbit coupling, which is strong on Ru, and can change which is lowest.", "r²SCAN can give a metal moments that are too large, or that the real one lacks, and can choose the wrong order."], "caution": "Some of these results are doubtful; see the notes after them.", "structure": {"cell": {"a": 5.101, "c": 7.287}, "sites": [["Hg", "1a", 0, 0, 0], ["Hg", "2c", "1/3", "2/3", 0], ["Ru", "1b", 0, 0, 0.5], ["F", "6k", 0.2954, 0, 0.3463]], "relaxed_in": "r²SCAN", "starting_structure": "a calculated one from the Alexandria database"}, "values": {"sites": {"Hg1": {"Vzz_1e21_V_per_m2": 24.6, "asymmetry": 0.04, "Vzz_axis": "along c", "isotope": "201Hg", "quadrupole_coupling_size_MHz": 230, "highest_NQR_line_MHz": 115}, "Hg2": {"Vzz_1e21_V_per_m2": 29.3, "asymmetry": 0.03, "Vzz_axis": "along c", "isotope": "201Hg", "quadrupole_coupling_size_MHz": 274, "highest_NQR_line_MHz": 137}, "Ru": {"Vzz_1e21_V_per_m2": null}, "F": {"Vzz_1e21_V_per_m2": 13.5, "asymmetry": 0.08}}}, "ground_state": {"method": "r²SCAN", "program": "dft", "energy_above_hull_meV_per_atom": 39, "magnetic_order": "antiferromagnetic", "kind_of_order_is_decided_in_this_method": false}, "notes_on_the_results": {"notes": ["In 10²¹ V/m², Vzz comes out as −1.12 (asymmetry 0.22) at Ru. That isn't given as a value, since it changes much with the k-points.", "At F, a coarser mesh of k-points may change the gradient by up to a quarter, or by 0.04 × 10²¹ V/m² where it is small.", "We haven't compared a gradient at Hg1 and Hg2 with measurement, so the known error doesn't cover it.", "The remaining notes are on the crystal's structure and ground state.", "The magnetic order is undecided, since the lowest states are too close to rank with confidence."]}, "run_times": {"this_property": ["r²SCAN single point with electric field gradients, 3 runs (20 atoms, 648 k-points, spin-polarised): 2.2 to 3.1 min each on 16 vCPUs (Intel Xeon), summing to 7.8 min.", "r²SCAN search for the lowest filling of the orbitals with electric field gradients (20 atoms, 648 k-points, spin-polarised): 5.3 min on 16 vCPUs (Intel Xeon).", "r²SCAN single point with electric field gradients on a coarser k-mesh as a check (20 atoms, 300 k-points, spin-polarised): 61 s on 16 vCPUs (Intel Xeon).", "Together these used 3.8 vCPU-hours."]}}